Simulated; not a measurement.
{"formula": "La2PtCuZn4", "space_group": "Amm2", "property": "plasma frequency and Fermi velocity", "method": {"name": "r²SCAN", "program": "The DFT code and BoltzTraP2 26.3.1", "known_error": "In our tests on 28 metals, its plasma frequencies missed the measured ones by 13% in the median and were mostly too high, most of all in the magnets Fe and FeSn, at 1.7 and 2.6 times the measured."}, "notes": ["BoltzTraP2 interpolated the bands from 1475 irreducible k-points. The sums over the Fermi surface are at 300 K, without spin–orbit coupling. The plasma frequency is Drude's, unscreened. All electrons are taken to have one mean free path λ, which isn't calculated. Correlations that make electrons heavier are left out."], "values": {"plasma_frequency_eV": 3.34, "rms_fermi_velocity_1e5_m_per_s": 4.47, "resistivity_times_mean_free_path_1e-16_ohm_m2": 20.9, "lowest_plasma_frequency_eV": 2.83, "highest_plasma_frequency_eV": 3.9, "resistivity_times_mean_free_path_along_best_axis_1e-16_ohm_m2": 16.6, "resistivity_times_mean_free_path_along_worst_axis_1e-16_ohm_m2": 26.6}, "structure": {"cell": {"a": 7.205, "b": 4.356, "c": 9.939}, "sites": [["La", "2a", 0, 0, 0], ["La", "2b", 0.5, 0, 0.142], ["Pt", "2a", 0, 0, 0.2839], ["Cu", "2b", 0.5, 0, 0.8541], ["Zn", "4c", 0.1963, 0, 0.7173], ["Zn", "4c", 0.3159, 0, 0.4265]], "relaxed_in": "r²SCAN", "starting_structure": "a calculated one from the Open Quantum Materials Database"}, "ground_state": {"method": "r²SCAN", "program": "dft", "energy_above_hull_meV_per_atom": 34, "magnetic_order": "none"}, "notes_on_the_results": {"notes": ["The plasma frequency is 3.90 eV along b, 3.21 along a and 2.83 along c, with a root mean square of 3.34. On their own k-mesh, these sums have 0.42 states per eV and atom at the Fermi level.", "The resistivity times λ is 16.6 × 10⁻¹⁶ Ω m² along b, 22.0 along a and 26.6 along c, with a harmonic mean of 20.9."]}, "run_times": {"this_property": ["r²SCAN single point with band energies (8 atoms, 288 k-points, bands at 102 k-points): 27 s on 4 vCPUs (AMD EPYC).", "r²SCAN single point with band energies, 6 runs (8 atoms, 288 k-points): from 17 s (bands at 228 k-points) to 46 s (bands at 1,475 k-points) on 16 vCPUs (AMD EPYC), summing to 2.7 min.", "BoltzTraP2, band interpolation and Boltzmann transport, 4 runs (8 atoms, 5 bands): from 5 s (102 irreducible k-points) to 17 s (1,475 irreducible k-points) on 4 vCPUs (AMD EPYC), summing to 35 s.", "Together these used 47 vCPU-minutes."]}}